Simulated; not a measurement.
{"formula": "Ti4VRu5", "space_group": "P4/mmm", "property": "Mössbauer parameters", "of": {"nucleus": "99Ru"}, "method": {"name": "r²SCAN", "program": "dft", "known_error": "In our tests its isomer shifts missed 11 measured ones by 0.06 mm/s on average, of a range of 1.9."}, "notes": ["The parameters are for atoms at rest. Velocities are for the γ ray of 89.4 keV. The coupling is eQVzz, for the excited level's tabulated quadrupole moment Q of +231 mb (Stone, IAEA, INDC(NDS)-0833, 2021). A site's number counts its element's sites in the structure's order.", "The hyperfine field rests on the calculated magnetic order, leaves out its orbital and dipolar parts, which can be as large, and isn't given as a value. In our tests on two oxides, with parallel spins, it was 0.9 and 2.9 times the measured one.", "The isomer shift is against Ru metal, from the density at the nucleus by a straight line that is fitted to the measured shifts of 11 sites. Four of those are complex ions, which we calculated in salts of our own choice. We haven't compared this nucleus's calculated couplings with measured ones.", "The gradients are those of the magnetic state, whose order, uneven filling of the orbitals or slight distortion can give a site a gradient or an asymmetry that the structure's symmetry forbids."], "caution": "The crystal's structure or ground state is in some doubt; see the notes after the results.", "structure": {"cell": {"a": 3.053, "c": 15.236}, "sites": [["Ti", "2g", 0, 0, 0.1978], ["Ti", "2g", 0, 0, 0.3993], ["V", "1a", 0, 0, 0], ["Ru", "1d", 0.5, 0.5, 0.5], ["Ru", "2h", 0.5, 0.5, 0.0972], ["Ru", "2h", 0.5, 0.5, 0.2981]], "relaxed_in": "r²SCAN", "starting_structure": "a calculated one from the Alexandria database"}, "values": {"sites": {"Ru1": {"isomer_shift_mm_per_s": 0.04, "quadrupole_coupling_mm_per_s": 0.08, "Vzz_1e21_V_per_m2": 1.05, "asymmetry": 0.0, "Vzz_axis": "along c", "contact_hyperfine_field_T": null}, "Ru2": {"isomer_shift_mm_per_s": 0.04, "quadrupole_coupling_mm_per_s": -0.17, "Vzz_1e21_V_per_m2": -2.14, "asymmetry": 0.11, "Vzz_axis": "along c", "contact_hyperfine_field_T": null}, "Ru3": {"isomer_shift_mm_per_s": 0.04, "quadrupole_coupling_mm_per_s": 0.1, "Vzz_1e21_V_per_m2": 1.33, "asymmetry": 0.05, "Vzz_axis": "along c", "contact_hyperfine_field_T": null}}, "mean_isomer_shift_mm_per_s": 0.04}, "ground_state": {"method": "r²SCAN", "program": "dft", "energy_above_hull_meV_per_atom": 12, "magnetic_order": "antiferromagnetic"}, "notes_on_the_results": {"notes": ["At Ru1, a coarser mesh of k-points changes the quadrupole coupling by 0.01 mm/s.", "At Ru1 the calculation gives a contact hyperfine field of zero.", "At Ru2 the calculation gives a contact hyperfine field of zero.", "At Ru3 the calculation gives a contact hyperfine field of zero.", "By Löwdin's projections, Ru1's d orbitals hold 7.42 electrons, and dxy + dx²−y² − (dxz + dyz)/2 − dz² is +0.01, with z along the axis of Vzz; Ru2's d orbitals hold 7.40 electrons, and dxy + dx²−y² − (dxz + dyz)/2 − dz² is −0.02, with z along the axis of Vzz; Ru3's d orbitals hold 7.42 electrons, and dxy + dx²−y² − (dxz + dyz)/2 − dz² is +0.01, with z along the axis of Vzz. These counts move charge from anions to cations, so they compare only between sites with like neighbours, and to about 0.03 electron. A positive imbalance makes Vzz more positive, but uneven p orbitals, which aren't counted, often outweigh it.", "The remaining notes are on the crystal's structure and ground state.", "DFT often gives a metal weak moments that the real one lacks, so this one's may not be real."]}, "run_times": {"this_property": ["r²SCAN single point with electric field gradients, 2 runs (20 atoms, spin-polarised): 2.0 min (320 k-points) and 4.1 min (816 k-points) on 16 vCPUs (AMD EPYC).", "r²SCAN single point (20 atoms, 392 k-points, spin-polarised): 3.4 min on 16 vCPUs (AMD EPYC).", "Together these used 2.6 vCPU-hours."]}}